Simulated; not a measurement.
{"formula": "Y8Ni", "space_group": "P-62m", "property": "a calculation that gave no result", "of": {"calculation": "small strains"}, "method": {"name": "small strains, for the crystal as relaxed in r²SCAN", "program": "The DFT code for the ground state"}, "caution": "The crystal's structure or ground state is in some doubt; see the notes after the results.", "structure": {"cell": {"a": 9.255, "c": 3.643}, "sites": [["Y", "2c", "1/3", "2/3", 0], ["Y", "3f", 0.2343, 0, 0], ["Y", "3g", 0.6094, 0, 0.5], ["Ni", "1b", 0, 0, 0.5]], "relaxed_in": "r²SCAN", "starting_structure": "a calculated one from the Open Quantum Materials Database"}, "ground_state": {"method": "r²SCAN", "program": "dft", "energy_above_hull_meV_per_atom": 35, "magnetic_order": "antiferromagnetic", "kind_of_order_is_decided_in_this_method": false}, "notes_on_the_results": {"notes": ["A strained cell's electrons did not reach self-consistency.", "The remaining notes are on the crystal's structure and ground state.", "The magnetic order is undecided, since the lowest states are too close to rank with confidence. DFT often gives a metal weak moments that the real one lacks, so this one's may not be real.", "In its magnetic order, a distortion strains the crystal by up to 0.3% and shifts atoms by up to 0.03 Å, which is averaged out in the structure that is given."]}, "run_times": {"this_calculation": ["r²SCAN relaxation in a fixed cell for the elastic constants, 6 runs (18 atoms, 476 k-points, spin-polarised): from 7.2 min (3 steps) to 20 min (11 steps) on 16 vCPUs (AMD EPYC), summing to 76 min.", "r²SCAN relaxation in a fixed cell for the elastic constants, with its SCF unconverged, 13 runs (18 atoms, 476 k-points, spin-polarised): 13 to 28 min each on 16 vCPUs (AMD EPYC), summing to 4.2 h.", "r²SCAN relaxation in a fixed cell for the elastic constants, 5 runs (18 atoms, 476 k-points, spin-polarised): from 28 min (4 steps) to 77 min (6 steps) on 16 vCPUs (AMD EPYC), summing to 4.7 h.", "r²SCAN single point for the elastic constants (18 atoms, 476 k-points, spin-polarised): 3.5 min on 16 vCPUs (AMD EPYC).", "Together these used 163 vCPU-hours."]}}